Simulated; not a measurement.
{"formula": "HgZnTe2", "space_group": "P-4m2", "property": "point defect", "of": {"defect": "Al on Zn's site"}, "method": {"name": "r²SCAN+rVV10 supercell at one k-point, searched from several starting structures in PBEsol, corrected for its size, and set against HSE06's band edges", "program": "VASP 6.6.1, with our DFT code for the band edges and the permittivity, and pydefect 0.10.1 for the correction"}, "notes": ["Charges from +1 to −1 were calculated, in a supercell of 48 atoms whose images lie 11.8 Å apart. There, at one mean-value k-point, away from Γ, VASP relaxed ten defect structures with PBEsol, and then, with r²SCAN+rVV10, the best at each charge that the defect held. A relaxation stops, often at its first step in the second functional, once it is predicted to gain under 4 meV more in the first or 8 meV in the second, and that gain is counted. One that runs out of steps may have up to 50 meV left. The size correction (after Kumagai and Oba) uses a static permittivity of 14.2 to 17.1 by axis. Across a direct gap of only 0.54 eV that permittivity may be too large, and so the correction too small.", "Only the nearest neighbours are listed, so longer bonds may be left out.", "The remaining notes are on the crystal's structure and ground state.", "The ground state's two gaps alone don't show whether spin–orbit coupling has inverted the bands.", "Without spin–orbit coupling, a narrow gap in r²SCAN+rVV10 of a compound of Sb, Te, Hg or Tl can be too wide as well as too narrow.", "With spin–orbit coupling a gap in r²SCAN+rVV10 is usually too narrow, unless the bands are inverted, so it needn't be nearer the real one than the gap without."], "caution": "Some of these results are doubtful; see the notes after them.", "values": {"host_band_gap_eV": 0.97, "stable_charges": [1, 0], "transition_levels": [{"charges": "+1/0", "above_valence_band_eV": 0.96, "below_conduction_band_eV": 0.0, "kind": "shallow donor"}], "formation_energy_with_fermi_level_at_valence_band_top_eV": {"+1": -0.36, "0": 0.6}, "formation_energy_with_fermi_level_in_mid_gap_eV": 0.12, "growth_for_these_energies": {"favours_the_defect": "most", "chemical_potentials_from_elements_at_0_K_eV": {"Al": -0.95, "Zn": -0.75}, "in_equilibrium_with": ["the phases into which the crystal would decompose, in its place", "elemental Hg", "solid HgTe from the Materials Project", "solid ZnTe from the Materials Project", "solid HgAl₂Te₄ from the Materials Project"]}}, "structure": {"cell": {"a": 4.439, "c": 6.341}, "sites": [["Hg", "1a", 0, 0, 0], ["Zn", "1c", 0.5, 0.5, 0.5], ["Te", "2g", 0, 0.5, 0.2717]], "relaxed_in": "r²SCAN+rVV10", "starting_structure": "a calculated one from the Materials Project"}, "ground_state": {"method": "r²SCAN+rVV10", "program": "our DFT code", "energy_above_hull_meV_per_atom": 11, "magnetic_order": "none"}, "notes_on_the_results": {"notes": ["Aligned by the mean electrostatic potential, HSE06's valence-band top lies 0.22 eV below r²SCAN+rVV10's, and its conduction-band bottom 0.24 eV above r²SCAN+rVV10's, whose gap is 0.51 eV with the supercell's settings. These values leave out spin–orbit coupling, which narrows the ground state's gap by 0.25 eV. Unless it is said below, a deep level stays put while those edges move, so its depth changes by that edge's shift.", "The level (+1/0) is shallow: no deeper state of its electron was found by a search that began in PBEsol, and a hydrogen-like model with a calculated band mass of 0.075 free-electron masses binds it by under 0.01 eV.", "At a charge of +1, it has 4 Te at 2.66 Å, where Zn had 4 Te at 2.65 Å.", "These energies put the crystal 11 meV per atom above its competing phases of other formulas, which is within the functional's error, so it is taken as level with them, which narrows the chemical potentials' range or fixes them.", "At a charge of −1 the extra electrons spread widely from each of the search's usual starting structures that settled in PBEsol, whose conduction band lies too low. So three distorted starting structures were relaxed again at a k-point where that band lies 0.43 eV higher. The lowest structure that kept those electrons localised was relaxed in r²SCAN+rVV10 at the usual k-point, and kept them there too.", "With the Fermi level at the valence-band top, the formation energy is 3.27 eV at a charge of −1. By these runs that charge is never stable, and in a larger cell the defect may not keep it.", "With the Fermi level less than 0.36 eV above the valence-band top its energy is below zero, so it would form until it had pushed the Fermi level back.", "The remaining notes are on the crystal's structure and ground state.", "Another structure of this formula, one built by analogy in space group I-42d, lies 8 meV per atom below the crystal."], "on_the_method": {"known_error": "Twenty donors' levels were 0.15 eV from measured ones on average, but the seven deeper than 0.1 eV were 0.4 off and the worst 1.4; formation energies were 0.5 eV off for Schottky and Frenkel pairs, nearly all in halides, and a like calculation of neutral oxygen vacancies was 0.8 eV off."}}, "run_times": {"this_property": ["Our DFT code, r²SCAN single point, 2 runs (4 atoms): 7 s (72 k-points) and 8 s (294 k-points) on 4 vCPUs (AMD EPYC).", "Our DFT code, r²SCAN single point with band energies, 2 runs (4 atoms, 245 k-points): 7 s (bands at 3 k-points) and 15 s (bands at 100 k-points) on 4 vCPUs (AMD EPYC).", "Our DFT code, HSE06 single point (4 atoms, 108 k-points): 26 s on 16 vCPUs (Intel Xeon).", "Our DFT code, r²SCAN single point with band energies (4 atoms, 245 k-points, bands at 4 k-points): 8 s on 4 vCPUs (Intel Xeon).", "Our DFT code, r²SCAN DFPT Γ-point phonons, permittivity and Born charges with their ground state (4 atoms, 294 k-points, further k-points of its own for the field's response): 88 s on 16 vCPUs (Intel Xeon).", "pydefect, finite-size charge corrections, 10 runs: 2 to 5 s each on 4 vCPUs, summing to 31 s.", "Its runs, timed or not, include those on the perfect crystal, and any on an element, but not those behind its hull of competing phases."]}}